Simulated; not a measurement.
{"formula": "La3AlCrS7", "space_group": "P2_1", "property": "a calculation that gave no result", "of": {"calculation": "the electrons' response", "settings": {"functional": "hse06"}}, "method": {"name": "the electrons' response in HSE06, for the crystal as relaxed in r²SCAN", "program": "dft"}, "notes": ["The remaining notes are on the crystal's structure and ground state.", "r²SCAN can choose the wrong magnetic order, or give one to a crystal that really has none."], "caution": "The crystal's structure or ground state is in some doubt; see the notes after the results.", "structure": {"cell": {"a": 10.283, "b": 6.082, "c": 17.649, "beta": 90.1}, "sites": [["La", "2a", 0.0046, 0, 0.131], ["La", "2a", 0.0548, 0.4975, 0.3178], ["La", "2a", 0.2017, 0.4884, 0.5634], ["La", "2a", 0.3012, 0.9906, 0.9368], ["La", "2a", 0.4429, 0.9922, 0.1811], ["La", "2a", 0.4902, 0.4922, 0.3674], ["Al", "2a", 0.2483, 0.9126, 0.4178], ["Al", "2a", 0.2502, 0.4144, 0.0836], ["Cr", "2a", 0.2493, 0.2779, 0.7512], ["Cr", "2a", 0.2503, 0.7775, 0.7497], ["S", "2a", 0.0598, 0.4958, 0.7077], ["S", "2a", 0.0611, 0.7654, 0.4606], ["S", "2a", 0.0922, 0.9951, 0.8248], ["S", "2a", 0.0972, 0.2673, 0.0074], ["S", "2a", 0.218, 0.2694, 0.1996], ["S", "2a", 0.2233, 0.0322, 0.6392], ["S", "2a", 0.2473, 0.2773, 0.4169], ["S", "2a", 0.2471, 0.7785, 0.0834], ["S", "2a", 0.2801, 0.5316, 0.8617], ["S", "2a", 0.2818, 0.7684, 0.3022], ["S", "2a", 0.4057, 0.7684, 0.4911], ["S", "2a", 0.4098, 0.5579, 0.6786], ["S", "2a", 0.4379, 0.0584, 0.7941], ["S", "2a", 0.4391, 0.2697, 0.0425]], "relaxed_in": "r²SCAN", "starting_structure": "a calculated one from the Materials Project"}, "ground_state": {"method": "r²SCAN", "program": "dft", "energy_above_hull_meV_per_atom": 0, "magnetic_order": "ferrimagnetic", "kind_of_order_is_decided_in_this_method": false}, "notes_on_the_results": {"notes": ["It was stopped before it finished.", "The remaining notes are on the crystal's structure and ground state.", "The crystal's relaxation began in space group P6_3 with 24 atoms in the primitive cell, and didn't keep that symmetry.", "The magnetic order is undecided, since the states that were compared may fill their orbitals differently. Its opposed Cr moments are equal, as in an antiferromagnet, and it counts as ferrimagnetic only because no symmetry relates their sites.", "Against the structure on which the magnetic orders were first compared, the lowest one's relaxation shifts atoms by up to 0.22 Å.", "Without a U, the gap in r²SCAN of a compound with moments on an open d shell can be several times too narrow."]}, "run_times": {"this_calculation": ["HSE06 single point (48 atoms, 8 k-points, spin-polarised): 6.0 min on 16 vCPUs (AMD EPYC).", "HSE06 DFPT permittivity and Born charges with their ground state, unfinished (48 atoms, 8 k-points, spin-polarised): 10 h on 32 vCPUs (AMD EPYC).", "Together these used 322 vCPU-hours."]}}